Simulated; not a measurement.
{"formula": "La2InAlO6", "space_group": "P2_1/c", "property": "relaxed structure and formation energy", "method": {"name": "r²SCAN", "program": "dft", "known_error": "On oxides and halides in our tests, it missed measured formation enthalpies by 0.07 eV per atom and volumes by 1% on average. Its competing phases and elements may have used any of our builds. Put on one zero, their energies agreed within 0.13 meV per atom in nine of ten, but about one magnetic run in fifty ended in another state."}, "notes": ["A learned potential took the relaxation's first steps, and DFT finished it. No distortion of lower symmetry was looked for, except any that an order of spins or orbitals brings, so the crystal may be unstable against one.", "The hull is built from a list of measured and predicted phases of these elements, in the same method. Most of those were relaxed by a learned potential and then loosely by DFT, which in a few left the potential's cell as it was.", "A label such as O1 counts that element's sites, in the structure's order.", "Our list of phases has no other structure of this formula, so none was compared.", "The gap in r²SCAN is typically 20 to 30% too narrow, by our tests."], "structure": {"cell": {"a": 5.592, "b": 5.634, "c": 9.676, "beta": 124.88}, "sites": [["La", "4e", 0.2594, 0.0341, 0.7505], ["In", "2a", 0, 0, 0], ["Al", "2d", 0.5, 0, 0.5], ["O", "4e", 0.1815, 0.0205, 0.2649], ["O", "4e", 0.2727, 0.7001, 0.0436], ["O", "4e", 0.3483, 0.2266, 0.0463]], "relaxed_in": "r²SCAN", "before_relaxation": {"source": "a calculated one from the Alexandria database", "space_group": "P2_1/c", "cell": {"a": 5.622, "b": 5.703, "c": 9.748, "beta": 124.78}, "sites": [["La", "4e", 0.2612, 0.0401, 0.7504], ["In", "2a", 0, 0, 0], ["Al", "2d", 0.5, 0, 0.5], ["O", "4e", 0.1759, 0.0264, 0.2658], ["O", "4e", 0.2721, 0.6955, 0.0467], ["O", "4e", 0.357, 0.2234, 0.0505]]}}, "values": {"formation_energy_eV_per_atom": -3.17, "energy_above_hull_meV_per_atom": 37, "cohesive_energy_eV_per_atom": 6.26, "band_gap_eV": 4.77, "gap_is_direct": false, "least_direct_gap_eV": 4.99, "density_g_per_cm3": 6.85, "volume_Å3_per_atom": 12.5, "magnetic_order": "none", "dimensions_of_bonding": 3, "is_polar": false, "nearest_neighbours_Å": {"Al–O": 1.92, "In–O": 2.15, "La–O": 2.4}, "neighbours": {"La": "10 O at 2.40 to 3.23 Å [2 more O at 3.37 to 3.41 Å]", "In": "6 O at 2.15 Å [InO₆ octahedron]", "Al": "6 O (2 at 1.92 and 4 at 1.93 Å) [AlO₆ octahedron]", "O1": "1 Al at 1.93 Å, 1 In at 2.15 Å and 4 La (2 at 2.40 to 2.56 and 2 at 3.17 to 3.23 Å)", "O2": "1 Al at 1.92 Å, 1 In at 2.15 Å (Al–O–In 155°) and 3 La (1 at 2.43, 1 at 2.66 and 1 at 2.85 Å)", "O3": "1 Al at 1.93 Å, 1 In at 2.15 Å (Al–O–In 153°) and 3 La (1 at 2.43, 1 at 2.66 and 1 at 2.83 Å)"}, "shortest_distances_of_other_pairs_Å": {"La–Al": 3.29, "La–In": 3.29, "La–La": 3.9, "In–Al": 3.97}, "lowest_mixture_of_other_formulas": [{"formula": "LaAlO3", "space_group": "R-3c", "share_of_atoms": 0.5, "formation_energy_eV_per_atom": -3.617, "structure_is_from": "the Materials Project"}, {"formula": "LaInO3", "space_group": "Pnma", "share_of_atoms": 0.5, "formation_energy_eV_per_atom": -2.798, "structure_is_from": "the Materials Project"}], "energy_above_that_mixture_meV_per_atom": 37}, "notes_on_the_results": {"notes": ["Through its 10 O, La shares faces with 2 La, 2 In and 2 Al, edges with 4 La, 2 In and 2 Al, and corners with 8 La. Through its 6 O, In shares faces with 4 La, edges with 4 La, and corners with 6 Al. Through its 6 O, Al shares faces with 4 La, edges with 4 La, and corners with 6 In.", "The formation energy is relative to double hcp La, tetragonal In, fcc Al and O₂ molecules.", "No moments survive from a start with parallel spins.", "The band gap is indirect, from the zone-boundary point k = (0.5, 0, 0) to Γ. The least direct gap lies at Γ. Here k is in the reciprocal axes of the conventional cell."]}, "run_times": {"relaxation_and_ground_state": ["The learned potential PET-MAD, first guess at the structure, which DFT may not use (20 atoms): 19 s on 4 vCPUs (AMD EPYC).", "r²SCAN single point (20 atoms, 36 k-points, spin-polarised): 18 s on 4 vCPUs (AMD EPYC).", "r²SCAN single point (20 atoms, 150 k-points): 13 s on 16 vCPUs (AMD EPYC).", "r²SCAN relaxation (20 atoms, 36 k-points, 5 steps): 9 s on 16 vCPUs (AMD EPYC).", "r²SCAN single point with band energies (20 atoms, 36 k-points, bands at 96 k-points): 14 s on 16 vCPUs (AMD EPYC).", "r²SCAN single point with band energies (20 atoms, 36 k-points, bands at 31 k-points): 21 s on 4 vCPUs (AMD EPYC).", "Together these used 13 vCPU-minutes."]}}